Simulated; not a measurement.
{"formula": "ScTaS4", "space_group": "P2/m", "property": "point defect", "of": {"defect": "Sc vacancy"}, "method": {"name": "r²SCAN+rVV10 supercell at one k-point, searched from several starting structures in PBEsol, corrected for its size, and set against HSE06's band edges", "program": "VASP 6.6.1, with our DFT code for the band edges and the permittivity, and pydefect 0.10.1 for the correction"}, "caution": "Some of these results are doubtful; see the notes after them.", "values": {"stable_charges": null, "transition_levels": null, "formation_energy_with_fermi_level_at_valence_band_top_eV": null, "formation_energy_with_fermi_level_in_mid_gap_eV": null}, "structure": {"cell": {"a": 6.214, "b": 3.538, "c": 5.781, "beta": 90.02}, "sites": [["Sc", "1a", 0, 0, 0], ["Ta", "1e", 0.5, 0.5, 0], ["S", "2m", 0.3451, 0, 0.2476], ["S", "2n", 0.1837, 0.5, 0.755]], "relaxed_in": "r²SCAN+rVV10", "starting_structure": "a calculated one from the Alexandria database"}, "ground_state": {"method": "r²SCAN+rVV10", "program": "our DFT code", "energy_above_hull_meV_per_atom": 18, "magnetic_order": "none"}, "notes_on_the_results": {"notes": ["Charges from +3 to −3 were calculated, in a supercell of 48 atoms whose images lie 11.0 Å apart. There, at one mean-value k-point, away from Γ, VASP relaxed 32 defect structures with PBEsol, and then, with r²SCAN+rVV10, the best at each charge that the defect held. A relaxation stops, often at its first step in the second functional, once it is predicted to gain under 4 meV more in the first or 8 meV in the second, and that gain is counted. One that runs out of steps may have up to 50 meV left. The size correction (after Kumagai and Oba) uses a static permittivity taken as 8 to over 200 by axis. In our DFT code's perturbation theory with r²SCAN a polar vibration is imaginary, at 114i cm⁻¹, perhaps only for want of k-points, and that vibration is taken as real and very soft. That functional gives this crystal a direct gap of only 0.45 eV, so the permittivity is a rough one, from a coarse k-mesh that avoids the points of high symmetry.", "The band edges are HSE06's, by our DFT code, 0.7 eV apart. Aligned by the mean electrostatic potential, HSE06's valence-band top lies 0.26 eV below r²SCAN+rVV10's, and its conduction-band bottom 0.16 eV above r²SCAN+rVV10's, whose gap is 0.31 eV with the supercell's settings. These values leave out spin–orbit coupling, which narrows the ground state's gap by 0.03 eV. Unless it is said below, a deep level stays put while those edges move, so its depth changes by that edge's shift.", "The defect's levels aren't settled, since the perfect crystal itself gains by the distortion that the defect sets off.", "What follows is what came out all the same, and none of it is settled. Started from the distortion around one of the defect's states, the perfect supercell falls by 0.68 eV in PBEsol, and each state's energy may hold a gain of that kind. As the Fermi level rises through the gap, the defect's charge goes from +3 to +2, then +1, then −3. (+3/+2) lies 0.17 eV above the valence-band top and 0.55 eV below the conduction-band bottom. (+2/+1) lies 0.39 eV above the valence-band top and 0.33 eV below the conduction-band bottom. (+1/−3) isn't settled: at a charge of 0, not every starting structure settled in the search for a distortion that traps its electron. Whatever that state's energy, the charges +1 and −1 cross 0.60 eV above the valence-band top and 0.11 eV below the conduction-band bottom, so the donor level is at least that deep. The charge of +1 may not be stable at all, since the state at a charge of −2 may lie lower. The charge of −3 may not be stable at all, since the state at a charge of 0 may lie lower.", "At a charge of −3, its 6 nearest S (at first 2.54 to 2.58 Å away) move by under 0.05 Å on average. At a charge of +1, one S atom nearby moves 2.2 Å, into the empty site, and then has 2 S at 2.06 Å. At a charge of +2, with one unpaired electron and 43% of the atoms' spin on one S, one S atom nearby moves 2.2 Å, into the empty site, and then has 2 S at 2.02 Å. At a charge of +3, one S atom nearby moves 2.9 Å, into the empty site, and then has 3 S at 2.11 Å.", "At a charge of −1 it can rearrange, but the best such structure that was found misses being stable by 0.05 eV where it comes nearest: its 6 nearest S (at first 2.54 to 2.58 Å away) move by up to 0.1 Å outwards and 0.7 Å inwards, and two S have formed a bond of 2.09 Å.", "Formation energy, not settled: 1.35 eV with the Fermi level in mid-gap (0.46 eV at the valence-band top and 1.18 eV at the conduction-band bottom), under the conditions of growth that favour the defect most, with a chemical potential, counted from the element at 0 K, of −5.19 eV for Sc, in equilibrium with solid Sc₂S₃ from the Materials Project, solid TaS₂ from the Materials Project and solid TaS₃ from the Materials Project. These energies put the crystal 18 meV per atom above its competing phases of other formulas, which is within the functional's error, so it is taken as level with them, which narrows the chemical potentials' range or fixes them.", "At a charge of +1 the defect can capture a hole from the valence-band top, which frees 0.39 eV. Its luminescence isn't settled, since its levels aren't, so these numbers are only for information. The atoms then move, by 2.0 amu^½ Å in mass-weighted distance, and give 0.27 eV to phonons, so the emission peaks at 0.12 eV. Of that relaxation, 0.14 eV is the correction for the cell's size, mostly for the ions' polarisation beyond it. The motion and its forces are only those within the cell. By the forces that set off that motion, the phonons' mean energy is 29 meV, and so the Huang–Rhys factor is 9.3. That makes the band 0.21 eV wide at half its height in the cold, and 0.29 eV at 300 K. The two states' parabolas cross 0.01 eV up, which is the classical barrier to capture without light. Any error in HSE06's gap passes into these energies.", "At a charge of −1 or above, the vacancy's holes can bond the anions around it in many ways. So further starting structures brought those anions together, or moved one towards the empty site. The most promising new structures, if any, were also relaxed in r²SCAN+rVV10, and count where it finds them clearly lower. A still lower one isn't ruled out. That near the valence-band top, and at so high a charge, (+3/+2) may not lie in the gap at all, given the error of the correction for the cell's size. Not every starting structure settled in the search for a distortion that traps an electron at a charge of +1, so a lower state at a charge of 0 may have been missed.", "These further numbers aren't settled. By r²SCAN+rVV10's own states, at +3, +2, +1, 0, −1 and −3, (+1/−3) lies 0.14 eV below the conduction-band bottom, and (+1/0) lies 0.31 eV inside the conduction band. With a calculated band mass of 0.59 free-electron masses, a hydrogen-like model would bind the hole at a charge of −2 by roughly 0.031 eV.", "At a charge of +3 it has in effect become S on Sc's site beside a vacancy of S. No barrier to that change was calculated, so a plain vacancy may persist, with other levels. Only the nearest neighbours are listed, so longer bonds may be left out.", "The remaining notes are on the crystal's structure and ground state.", "In r²SCAN+rVV10, a gap as narrow as this crystal's is often half the real one, or less."], "on_the_method": {"known_error": "This sort of defect wasn't checked systematically, but donors' levels deeper than 0.1 eV were 0.4 eV from measured ones on average, and anion vacancies' 0.6 eV; formation energies were 0.5 eV off for Schottky and Frenkel pairs, nearly all in halides, and a like calculation of neutral oxygen vacancies was 0.8 eV off."}}, "run_times": {"this_property": ["Our DFT code, r²SCAN single point, 2 runs (6 atoms): 7 s (72 k-points) and 12 s (288 k-points) on 4 vCPUs (AMD EPYC).", "Our DFT code, r²SCAN single point with band energies (6 atoms, 168 k-points, bands at 288 k-points): 7 s on 16 vCPUs (AMD EPYC).", "Our DFT code, r²SCAN single point with band energies, 2 runs (6 atoms, 168 k-points): 11 s (bands at 10 k-points) and 12 s (bands at 51 k-points) on 4 vCPUs (AMD EPYC).", "Our DFT code, HSE06 single point with band energies (6 atoms, 128 k-points, bands at 6 k-points): 71 s on 16 vCPUs (Intel Xeon).", "Our DFT code, HSE06 single point (6 atoms, 128 k-points): 35 s on 16 vCPUs (Intel Xeon).", "Our DFT code, r²SCAN single point with band energies (6 atoms, 160 k-points, bands at 4 k-points): 14 s on 4 vCPUs (Intel Xeon).", "Our DFT code, r²SCAN DFPT permittivity and Born charges with their ground state (6 atoms, 72 k-points): 35 s on 16 vCPUs (Intel Xeon).", "Our DFT code, r²SCAN DFPT Γ-point phonons with their ground state (6 atoms, 72 k-points): 2.4 min on 16 vCPUs (Intel Xeon).", "pydefect, finite-size charge corrections, 36 runs: 2 to 4 s each on 4 vCPUs, summing to 82 s.", "Its runs, timed or not, include those on the perfect crystal, and any on an element, but not those behind its hull of competing phases."]}}